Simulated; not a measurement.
{"formula": "TaNi14Zn", "space_group": "P4/mmm", "property": "Bader charges", "method": {"name": "r²SCAN, with Bader's analysis of the density", "program": "our DFT code", "known_error": "In our tests on over 100 crystals, our DFT code's and VASP's mean charges of an element differed by 0.01 e in the median, and by about 0.3 e at most, in perchlorates, where our DFT code's match a calculation with all the electrons."}, "notes": ["Sites are numbered by element in the order of the structure's list, and are given only where an element's atoms differ by 0.05 e or more.", "A Bader charge is not an oxidation state: in a salt it's usually smaller, and in an alloy it also counts how the atoms share the space.", "Our own script averages the atoms' charges, and gives any maximum of the density on a bond between two like atoms of a non-metal or metalloid to those atoms.", "Electrons between the atoms, as in an electride, count as an atom's unless the density has a maximum there.", "The values leave out spin–orbit coupling.", "The remaining notes are on the crystal's structure and ground state.", "r²SCAN can give a metal moments that are too large, or that the real one lacks, and can choose the wrong order."], "structure": {"cell": {"a": 5.004, "c": 7.057}, "sites": [["Ta", "1a", 0, 0, 0], ["Ni", "1b", 0, 0, 0.5], ["Ni", "1d", 0.5, 0.5, 0.5], ["Ni", "2e", 0, 0.5, 0.5], ["Ni", "2f", 0, 0.5, 0], ["Ni", "8r", 0.2513, 0.2513, 0.2581], ["Zn", "1c", 0.5, 0.5, 0]], "relaxed_in": "r²SCAN", "starting_structure": "a calculated one from the Alexandria database"}, "values": {"mean_charges_e": {"Ta": 1.29, "Ni": -0.12, "Zn": 0.38}, "charges_of_unlike_sites_e": {"Ni1": 0.09, "Ni2": -0.03, "Ni3": -0.02, "Ni4": -0.27, "Ni5": -0.14}, "mean_basin_volumes_Å3": {"Ta": 12.3, "Ni": 11.0, "Zn": 10.4}}, "ground_state": {"method": "r²SCAN", "program": "our DFT code", "energy_above_hull_meV_per_atom": 54, "magnetic_order": "ferromagnetic"}, "run_times": {"this_property": ["Our DFT code, r²SCAN single point with Bader charges (16 atoms, 1,176 k-points, spin-polarised): 3.4 min on 16 vCPUs (Intel Xeon)."]}}